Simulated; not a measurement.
{"formula": "Sr2CuO2(CO3)", "space_group": "I4/m", "property": "effective masses", "method": {"name": "r²SCAN without spin–orbit coupling or phonons, as the bare bands' conductivity masses, averaged over each edge's carriers at 300 K", "program": "The DFT code and BoltzTraP2 26.3.1", "known_error": "We have no test on magnets, whose masses depend strongly on the functional."}, "notes": ["A carrier's mass is the harmonic mean over directions.", "The distance to the next band is the least at one k-point, among the states within 0.1 eV of the edge.", "The moments are held in their order, which a real crystal may have lost at 300 K. Another order, even of nearly the same energy, can halve or double a heavy mass.", "Values are capped at 50 mₑ. A heavier mass is only rough, and the interpolation's noise can make it far too light.", "Coordinates of k are in the reciprocal axes of the conventional cell.", "The remaining notes are on the crystal's structure and ground state.", "r²SCAN can choose the wrong magnetic order, or give one to a crystal that really has none."], "caution": "Some of these results are doubtful; see the notes after them.", "structure": {"cell": {"a": 7.788, "c": 15.051}, "sites": [["Sr", "4e", 0, 0, 0.1284], ["Sr", "4e", 0, 0, 0.3518], ["Sr", "8g", 0, 0.5, 0.1356], ["Cu", "8f", 0.25, 0.25, 0.25], ["C", "8h", 0.2447, 0.2642, 0], ["O", "8h", 0.0783, 0.266, 0], ["O", "16i", 0.0001, 0.2499, 0.2397], ["O", "16i", 0.1744, 0.2367, 0.4258]], "relaxed_in": "r²SCAN", "starting_structure": "a calculated one from the Materials Project"}, "values": {"electron_mass_mₑ": 1.1, "electron_masses_by_direction_mₑ": {"in the ab plane": 0.74, "along c": 8.7}, "electron_density_of_states_mass_mₑ": 1.5, "effective_density_of_conduction_states_at_300_K_per_cm3": 4.5e+19, "conduction_bottom_at": "zone-boundary point k = (0, 0, 1)", "distance_to_the_next_conduction_band_of_its_spin_eV": 1.68, "hole_mass_mₑ": 0.56, "hole_masses_by_direction_mₑ": {"in the ab plane": 0.37, "along c": "over 50"}, "hole_density_of_states_mass_mₑ": 1.7, "effective_density_of_valence_states_at_300_K_per_cm3": 5.6e+19, "valence_top_at": "zone-boundary point k = (0.5, 0.5, 0)", "distance_to_the_next_valence_band_of_its_spin_eV": 0.0}, "ground_state": {"method": "r²SCAN", "program": "dft", "energy_above_hull_meV_per_atom": 23, "magnetic_order": "antiferromagnetic"}, "notes_on_the_results": {"notes": ["Holes, whose edge lies at the zone-boundary point k = (0.5, 0.5, 0): 0.37 mₑ in the ab plane and 680 along c, with a harmonic mean of 0.56. Their density-of-states mass, with all bands and valleys, is 1.72 mₑ. At the edge's own wavevector, the next band of its spin lies 0.06 eV lower. Among the states within 0.1 eV of the edge, that vertical distance falls to zero.", "The gap of these bands, 0.54 eV, is well under HSE06's, 2.76, but HSE06 can overstate the gaps of such compounds, so either may be the nearer.", "The remaining notes are on the crystal's structure and ground state.", "The crystal's relaxation began in space group I-4 with 36 atoms in the primitive cell, and ended within 0.03 Å of the higher symmetry of space group I4/m.", "Without a U, the gap in r²SCAN of a compound with moments on an open d shell can be several times too narrow."]}, "run_times": {"this_property": ["r²SCAN single point with band energies, 6 runs (36 atoms, 5×5×5 k-mesh, spin-polarised): from 86 s (bands at 44 k-points) to 4.8 min (bands at 320 k-points) on 16 vCPUs (AMD EPYC), summing to 22 min.", "BoltzTraP2, band interpolation and Boltzmann transport (36 atoms, 6 bands, 787 irreducible k-points): 33 s on 4 vCPUs (AMD EPYC).", "Together these used 5.9 vCPU-hours."]}}